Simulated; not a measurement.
{"title": "A matched pair for the selective deposition of Ru: Ru(tmm)(CO)₃, with imidazole as the inhibitor, on Ru(0001) and on SiO₂", "precursor": "Ru(tmm)(CO)₃ [tricarbonyl(trimethylenemethane)ruthenium]", "inhibitor": "imidazole", "series": ["Selective deposition: Ru(tmm)(CO)₃ [tricarbonyl(trimethylenemethane)ruthenium], after each inhibitor, on two surfaces. The first is bare Ru(0001), and the second is amorphous SiO₂ with 4.1 OH per nm²"], "method": "Plane-wave PAW DFT, on periodic slabs. Learned potentials quenched any glass and proposed the poses and paths, and r²SCAN+rVV10 refined the lowest, so it gives the structures, bond lengths and charges. The other functionals' energies are single points on those structures, with hybrids only where the slab has a gap. A lower pose or path may exist, and only a few sorts of first reaction were searched. On a layer those were up to three sorts at what is left of the surface, and one attack on the inhibitor.", "known_errors": "Such calculations failed our test of whether they predict a measured selectivity. A kinetic rule, which we fixed beforehand, turned their energies into a call of growth on one surface, on the other, or with no selectivity. It was right for 22 of 50 published cases (44%), where always saying “no selectivity” is right for 25. Of the 25 selective cases it got 6 and had 3 backwards, and it called 9 of the other 25 selective. Where all the functionals agreed it was right for 19 of 38. On 24 further cases it got 11, as does that same guess. This tests the slabs, the energies and that rule together, and says nothing of any one energy's accuracy. The simpler comparisons of rates that are given here weren't tested themselves, and neither they nor the methods' agreement should be read as a forecast of whether or where a film grows. Each surface is one small, ideal patch, which is taken to stay as it is. A rate is that of the most reactive site that was found, however scarce, so a face with few such sites can seem as reactive as one with many. Steps, grain boundaries, dirt, later reactions, the precursor's decomposition in the gas and the growth of nuclei are left out, so a ratio of first steps' rates isn't a film's selectivity. This method's transition states missed our check against measurements: r²SCAN+rVV10 put 18 of 19, mostly of small molecules on silicon and metals, lower against the gas than experiments do, and was off by 0.38 eV on average (76% of their mean size, or 3.7 decades in a rate at 250 °C), and rev-vdW-DF2 by 0.30 eV (59%). A second check judged r²SCAN+rVV10's mean errors by pass marks that we fixed beforehand. Its measurements are mostly of small molecules, and its desorptions mostly of weakly bound ones, near 200 K. The 55 free-energy barriers to desorption from metals were 22% off, mostly too high, which passes, but is no better than guessing one value for all (rev-vdW-DF2 was 30% off, mostly too low, and misses). Without Au and Ag r²SCAN+rVV10's error is 32%, which would miss. The 31 on bare oxides and graphite were 18% off, which passes (rev-vdW-DF2 was 29% off, and misses). The 20 prefactors of desorption were 1.5 decades off, mostly too high, which only just passes, but is no better than guessing one value for all. The 16 free-energy barriers to a first reaction on metals were 26% off, mostly too low, which misses (rev-vdW-DF2 was 26% off, mostly too low, and misses). The 14 free-energy barriers to a layer's decomposition on metals were 51% off, mostly too high, which misses, and is no better than guessing one value for all (rev-vdW-DF2 was 50% off, and misses). The worst was four times too high, in a perfect layer that left its fragments no free site, and 3 more layers gave no value. The 10 chances that a precursor reacts at a collision were 4.2 decades off, too high in 8, which misses, and is no better than guessing one value for all (rev-vdW-DF2 was 4.0 decades off, too high in 8, and misses). About half of those references are our estimates from the dose that saturates a face, whereas the calculation is for its best site. The 12 chances that H₂ or CH₄ reacts at a collision with a metal were 1.6 decades off, too high in 12, which passes (rev-vdW-DF2 was 1.0 decades off, too high in 10, and passes). The 43 full layers' densities were 27% off, which misses. On metals the outcome was right for 42 of 43 molecules that react on heating, and 18 of 27 that leave whole, which misses. Another 5 of its slowest cases hadn't ended. No rate was checked for a precursor of Mo, Ru or Hf, on a native oxide, or for any precursor on a layer. The SiO₂ slab isn't in its lowest form. The values here count from the slab as it was prepared, unless they say otherwise.", "definitions": "Energies are electronic ones, in eV, with no zero-point term. A binding energy, a top and a reaction energy count from the surface and the molecule apart, and are negative where they lie lower. A reaction's top is its highest saddle, or what stands in for one, and its products may lie higher still. Its barrier is that top above the whole molecule's bound state, as it's given. No barrier was searched between that state and the gas or a path's start, so the desorption barrier is taken as the binding's size. A reaction's values are those of the site where its path was followed, and its product may lie lower at another. A table of the fastest reaction's rates takes each method's own fastest at each temperature. But on a layer each reaction's way in from the gas was followed too, and gives the top where it's the harder step. A star marks what is bound to the surface, and ·H a molecule or ligand that has taken up a hydrogen.", "rates": {"about": "Rates are by transition-state theory, from each named method's energies on r²SCAN+rVV10's structures, with a value for each temperature. The spread is the range of the methods' logarithms. rev-vdW-DF2 and optB88-vdW are close kin, so their agreement shows little. Gases are ideal, with their translation, rigid rotation, symmetry number and spin. Calculated vibrations are r²SCAN+rVV10's harmonic ones, of the whole molecule and of the surface's light atoms that it engages. A small imaginary one counts as real, and any under 50 cm⁻¹ is raised to that. Estimated vibrations come from a rule of ours, which turns a gas's rigid motions into soft vibrations and is fitted to calculated ones, so their prefactors are only typical ones. On 919 calculated states, most of them outside that fit, it misses the free energy's thermal part by 12% on average (about 13-fold in a rate at 280 °C), and by far more with bulky ligands, so it's shifted to match a like calculated state where there is one. For a bulky precursor that is bonded or reacting on an insulator's layer, that shift instead comes from fits of ours to how tightly its structure is held, made on about 4,000 calculated states. With each face left out in turn, they miss those states' thermal part by 5% on average (about threefold in a rate at 250 °C). They're less sure in the most crowded states, and at a top that is no saddle. On a conductor's layer the same fits are used, and are less sure, since they were made on insulators. They're corrected there by half of their mean miss on the clean face, for that precursor or else for others. Every site is taken to cover 0.2 nm², to match the calculated one, to ignore its neighbours and to trap each molecule that strikes it while it's empty. Desorption follows from that by detailed balance. “At once” marks a constant over kT/h, about 10¹³ s⁻¹, where this theory fails and no spread is given. A reaction's rate is how fast an unreacted site is converted for good, if that were its only reaction. A product can fall back until its by-product leaves, or until a further step uses it up, which is assumed to take a second. Only the time that a site spends unreacted is counted, so a rate can exceed that step's. An H atom that splits off an arriving molecule on a metal is assumed not to return. The rate includes the wait for a molecule, so it can't exceed the collisions, and methods that all reach that limit may still differ on the barrier. Tunnelling, other conformers and a weakly bound molecule's free gliding are left out, so the spread isn't the whole error. These are single steps on an ideal face, and not rates of growth.", "celsius": [150, 250, 350], "pressures_Pa": {"precursor": 10, "inhibitor": 100}}, "surfaces": {"Ru(0001)": {"is": "bare Ru(0001)", "work_function_eV": {"r²SCAN+rVV10": 5.15}}, "SiO₂": {"is": "amorphous SiO₂ with 4.1 OH per nm²", "note": "This is one patch of 1.5 nm² of one glass, whose sites differ from each other and from other patches'. It has strained small rings, and hollows about 5 Å deep.", "its_form_here": "These are the values of another form of the surface, 0.02 eV below the prepared one in r²SCAN+rVV10, to which it relaxed once a molecule was taken off.", "slab's_band_edges_from_the_vacuum_eV": {"r²SCAN+rVV10": {"highest_filled": -7.92, "lowest_empty": -1.73}, "HSE06-D3(BJ)": {"highest_filled": -8.86, "lowest_empty": -1.55}}}}, "precursor_on_the_clean_surfaces": {"Ru(0001)": {"cell": "1.01 nm², 64 atoms before the gas, 3×3 k-points and 540 eV", "doubts": ["Some of these results are doubtful; see the notes after them."], "whole_molecule": {"held_by": "10 bonds between its C and the face's Ru, 3 bonds between its Ru and the face's Ru and 1 bond between its O and the face's Ru", "shortest_distances_Å": {"its C to the face's Ru": 2.0, "its Ru to the face's Ru": 2.66, "its O to the face's Ru": 2.19}, "its_most_stretched_bond": "Ru–C, by 61%", "bader_charge_of_the_bound_molecule_e": -1.39, "binding_energy_eV": {"r²SCAN+rVV10": -4.17, "rev-vdW-DF2": -3.54, "optB88-vdW": -3.2, "spread": "0.97 eV (23%)"}, "vibrations": "calculated", "desorption": {"log10_prefactor_per_second_at_250_C": 18.9, "log10_rate_constant_per_second": {"r²SCAN+rVV10": [-32.3, -22.5, -15.8], "rev-vdW-DF2": [-24.7, -16.3, -10.7], "optB88-vdW": [-20.7, -13.1, -8.0], "spread": [11.6, 9.4, 7.8]}}}, "fastest_reaction_by_r²SCAN+rVV10_at_250_C": {"equation": "Ru(tmm)(CO)₃ → C₇H₅O₃Ru* + H*, by C–H scission", "doubts": ["Its top is the highest structure on the lowest way through all that DFT's search calculated, and may be no true saddle.", "Some of these results are doubtful; see the notes after them."], "sort": "scission of one of its C–H bonds", "lengths_at_its_top_Å": {"C–H, parting": 1.57}, "bader_charge_of_the_gas's_atoms_at_its_end_e": -1.74, "reaction_energy_eV": {"r²SCAN+rVV10": -4.55, "rev-vdW-DF2": -3.88, "optB88-vdW": -3.49, "spread": "1.06 eV (23%)"}, "vibrations": "calculated", "log10_prefactor_per_second_at_250_C": 13.1, "notes_on_the_results": {"doubts": ["An approximate top stands in for its transition state, so its rate is rough."]}}, "other_reactions": [{"equation": "Ru(tmm)(CO)₃ → Ru(tmm)(CO)₂* + CO*", "doubts": ["Some of these results are doubtful; see the notes after them."], "r²SCAN+rVV10": {"reaction_energy_eV": -4.26}, "notes_on_the_results": {"doubts": ["At 250 °C its product mostly falls back.", "Its top has no imaginary vibration among the atoms that were moved, so it's very flat, or needs more of the face to move.", "Its reaction energy is that of a lower form of the product, to which no way was calculated."]}}], "notes_on_the_results": {"doubts": ["The bound molecule has a bond far longer than in the gas (Ru–C, by 61%), so it's only loosely called whole. Its binding, and the barriers that count from it, are those of a molecule that has already opened or partly come apart."]}}, "SiO₂": {"cell": "1.45 nm², 101 atoms before the gas, 1×1 k-points and 540 eV", "whole_molecule": {"held_by": "1 hydrogen bond between its O and the face's H", "shortest_distances_Å": {"its O to the face's H": 2.04}, "bader_charge_of_the_bound_molecule_e": 0.04, "binding_energy_eV": {"r²SCAN+rVV10": -0.86, "rev-vdW-DF2": -0.73, "optB88-vdW": -1.06, "HSE06-D3(BJ)": -0.93, "ωB97M-V": -0.89, "spread": "0.33 eV (38%)"}, "vibrations": "calculated", "desorption": {"log10_prefactor_per_second_at_250_C": 17.6, "log10_rate_constant_per_second": {"r²SCAN+rVV10": [8.8, 10.5, 11.6], "rev-vdW-DF2": [10.3, 11.7, 12.7], "optB88-vdW": [6.3, 8.5, 9.9], "HSE06-D3(BJ)": [7.9, 9.8, 11.0], "ωB97M-V": [8.4, 10.2, 11.4], "spread": [4.0, 3.2, 2.8]}}}, "fastest_reaction_by_r²SCAN+rVV10_at_250_C": {"equation": "O–H* + Ru(tmm)(CO)₃ → O–Ru(CO)₃(tmm·H)*", "doubts": ["Some of these results are doubtful; see the notes after them."], "sort": "addition of the face's O–H to its tmm ligand and its Ru", "lengths_at_its_top_Å": {"O–H, parting": 1.51, "H–C, forming": 1.3, "Ru–O, forming": 3.41}, "bader_charge_of_the_gas's_atoms_at_its_end_e": 0.73, "reaction_energy_eV": {"r²SCAN+rVV10": -1.23, "rev-vdW-DF2": -1.05, "optB88-vdW": -1.39, "HSE06-D3(BJ)": -1.19, "ωB97M-V": -1.33, "spread": "0.34 eV (28%)"}, "vibrations": "calculated", "log10_prefactor_per_second_at_250_C": 12.0, "notes_on_the_results": {"doubts": ["By r²SCAN+rVV10 at 250 °C its product mostly falls back, so its rate rests on the assumed further step, and would be higher if that is quicker.", "Its reaction energy is that of a lower form of the product, to which no way was calculated."]}}, "other_reactions": [{"equation": "Ru(tmm)(CO)₃ → Ru(tmm)(CO)₂* + CO", "doubts": ["Some of these results are doubtful; see the notes after them."], "r²SCAN+rVV10": {"reaction_energy_with_the_by_product_in_the_gas_eV": 0.93}, "notes_on_the_results": {"doubts": ["Its saddle is very loose, or another motion's."]}}]}}, "inhibitor_on_the_clean_surfaces": {"Ru(0001)": {"cell": "1.01 nm², 64 atoms before the gas, 3×3 k-points and 510 eV", "whole_molecule": {"held_by": "3 bonds between its C and the face's Ru and 2 bonds between its N and the face's Ru", "shortest_distances_Å": {"its C to the face's Ru": 2.16, "its N to the face's Ru": 2.14}, "its_most_stretched_bond": "N–C, by 6%", "bader_charge_of_the_bound_molecule_e": -0.42, "binding_energy_eV": {"r²SCAN+rVV10": -2.03, "rev-vdW-DF2": -1.7, "optB88-vdW": -1.55, "spread": "0.48 eV (24%)"}, "vibrations": "calculated", "desorption": {"log10_prefactor_per_second_at_250_C": 18.6, "log10_rate_constant_per_second": {"r²SCAN+rVV10": [-5.2, -0.7, 2.4], "rev-vdW-DF2": [-1.3, 2.6, 5.1], "optB88-vdW": [0.5, 4.0, 6.3], "spread": [5.7, 4.7, 3.9]}}}, "fastest_reaction_by_r²SCAN+rVV10_at_250_C": {"equation": "imidazole → C₃H₃N₂* + H*, by C–H scission", "doubts": ["Some of these results are doubtful; see the notes after them."], "sort": "scission of one of its C–H bonds", "lengths_at_its_top_Å": {"C–H, parting": 1.48}, "bader_charge_of_the_gas's_atoms_at_its_end_e": -0.61, "reaction_energy_eV": {"r²SCAN+rVV10": -2.35, "rev-vdW-DF2": -2.02, "optB88-vdW": -1.88, "spread": "0.47 eV (20%)"}, "vibrations": "calculated", "log10_prefactor_per_second_at_250_C": 13.9, "notes_on_the_results": {"doubts": ["By r²SCAN+rVV10 at 250 °C its H could return within a second, so its rate holds only if that H is carried off.", "Another proposed path, which might be lower, came to nothing in DFT."]}}, "other_reactions": [{"equation": "imidazole → N₂C₃H₃* + H*, by N–H scission", "r²SCAN+rVV10": {"reaction_energy_eV": -2.39}}]}, "SiO₂": {"cell": "1.45 nm², 101 atoms before the gas, 1×1 k-points and 540 eV", "whole_molecule": {"held_by": "1 hydrogen bond between its N and the face's H", "shortest_distances_Å": {"its N to the face's H": 1.6}, "bader_charge_of_the_bound_molecule_e": 0.09, "binding_energy_eV": {"r²SCAN+rVV10": -1.29, "rev-vdW-DF2": -1.28, "optB88-vdW": -1.43, "HSE06-D3(BJ)": -1.36, "ωB97M-V": -1.26, "spread": "0.17 eV (13%)"}, "vibrations": "calculated", "desorption": {"log10_prefactor_per_second_at_250_C": 17.0, "log10_rate_constant_per_second": {"r²SCAN+rVV10": [2.6, 5.3, 7.2], "rev-vdW-DF2": [2.7, 5.5, 7.3], "optB88-vdW": [0.9, 4.0, 6.1], "HSE06-D3(BJ)": [1.7, 4.7, 6.6], "ωB97M-V": [2.9, 5.6, 7.4], "spread": [2.0, 1.6, 1.3]}}}, "fastest_reaction_by_r²SCAN+rVV10_at_250_C": {"equation": "OH* + imidazole → N₂C₃H₃* + H₂O", "sort": "condensation of its N–H with the face's O–H group", "lengths_at_its_top_Å": {"N–H, parting": 1.48, "O–H, parting": 1.03, "Si–N, forming": 1.99, "H–O, forming": 1.09}, "reaction_energy_with_the_by_product_in_the_gas_eV": {"r²SCAN+rVV10": 0.79, "rev-vdW-DF2": 0.75, "optB88-vdW": 0.68, "HSE06-D3(BJ)": 0.74, "ωB97M-V": 0.73, "spread": "0.11 eV (14%)"}, "the_same_with_the_product_settled_to_a_lower_form_which_the_rates_do_not_use_eV": {"r²SCAN+rVV10": 0.54, "rev-vdW-DF2": 0.51, "optB88-vdW": 0.44, "HSE06-D3(BJ)": 0.52, "ωB97M-V": 0.49, "spread": "0.10 eV (19%)"}, "desorption_barrier_of_the_by_product_eV": {"r²SCAN+rVV10": 0.36, "rev-vdW-DF2": 0.23, "optB88-vdW": 0.29, "HSE06-D3(BJ)": 0.22, "ωB97M-V": 0.32, "spread": "0.14 eV (39%)"}, "vibrations": "calculated", "log10_prefactor_per_second_at_250_C": 11.4}, "other_reactions": [{"equation": "imidazole → N₂C₃H₃* + H*, by N–H scission, opening one of the face's Si–O bonds", "r²SCAN+rVV10": {"reaction_energy_eV": -0.16}, "notes_on_the_results": {"doubts": ["At 250 °C its product mostly falls back."]}}]}}, "inhibitor_layers": {"Ru(0001)": {"form": "a layer of C₃H₃N₂ from imidazole, held by N–Ru and C–Ru bonds (imidazole → C₃H₃N₂* + ½ H₂)", "molecules_in_the_cell": 7, "molecules_per_nm2": 4.4, "height_Å": 3.5, "bonds_to_the_face": {"C–Ru": {"for_each_molecule": 2.4, "mean_Å": 2.39}, "N–Ru": {"for_each_molecule": 1.6, "mean_Å": 2.18}}, "share_of_the_face_hidden_from_above": 0.97, "widest_opening_from_above_Å": 0.8, "widest_opening_with_one_missing_Å": 3.0, "energy_of_adding_the_first_eV": {"r²SCAN+rVV10": -1.72, "rev-vdW-DF2": -1.44, "optB88-vdW": -1.35, "spread": "0.37 eV (22%)"}}, "SiO₂": {"form": "a layer of whole imidazole molecules (imidazole → imidazole*)", "molecules_in_the_cell": 7, "molecules_per_nm2": 4.8, "height_Å": 4.0, "hydrogen_bonds": {"the face's O–H to its N": {"for_each_molecule": 0.4, "mean_Å": 1.62}, "its N–H to the face's O": {"for_each_molecule": 0.7, "mean_Å": 1.8}}, "share_of_the_face_hidden_from_above": 0.88, "widest_opening_from_above_Å": 2.0, "widest_opening_with_one_missing_Å": 4.2, "face's_protons_left_in_the_cell": {"O–H": 5}, "energy_of_adding_the_first_eV": {"r²SCAN+rVV10": -1.29, "rev-vdW-DF2": -1.28, "optB88-vdW": -1.43, "HSE06-D3(BJ)": -1.36, "ωB97M-V": -1.26, "spread": "0.17 eV (13%)"}, "notes_on_the_results": {"doubts": ["By r²SCAN+rVV10 this form wouldn't be taken up in 100 s at 100 Pa and then stay for a second, between 100 and 300 °C, so the layer may not form."]}}}, "precursor_on_a_full_layer": {"Ru(0001)": {"cell": "1.57 nm², with 156 atoms in the slab and its layer, 2×2 k-points and a cutoff of 540 eV", "whole_molecule": {"held_by": "no bond or hydrogen bond, going by distances", "shortest_distances_Å": {"its H to an inhibitor's N": 2.53}, "height_of_its_Ru_above_the_undisturbed_layer's_highest_heavy_atom_Å": 2.2, "bader_charge_of_the_bound_molecule_e": -0.01, "binding_energy_eV": {"r²SCAN+rVV10": -0.64, "rev-vdW-DF2": -0.58, "optB88-vdW": -0.78, "spread": "0.20 eV (31%)"}, "vibrations": "estimated", "desorption": {"log10_prefactor_per_second_at_250_C": 17.6, "log10_rate_constant_per_second": {"r²SCAN+rVV10": [11.3, 12.5, "at once"], "rev-vdW-DF2": [12.0, "at once", "at once"], "optB88-vdW": [9.6, 11.1, 12.2], "spread": [2.4, null, null]}}}, "fastest_reaction_by_r²SCAN+rVV10_at_250_C": {"equation": "Ru(tmm)(CO)₃ → C₇H₅O₃Ru* + H*, by C–H scission", "doubts": ["Some of these results are doubtful; see the notes after them."], "sort": "scission of one of its C–H bonds", "lengths_at_its_top_Å": {"C–H, parting": 1.55}, "reaction_energy_eV": {"r²SCAN+rVV10": -0.16, "rev-vdW-DF2": 0.03, "optB88-vdW": -0.22, "spread": "0.25 eV (156%)"}, "vibrations": "estimated", "log10_prefactor_per_second_at_250_C": 11.3, "notes_on_the_results": {"doubts": ["By r²SCAN+rVV10 at 250 °C its H could return within a second, so its rate holds only if that H is carried off.", "Its saddle wasn't followed down to the reactants and the products.", "The search moved inhibitors by up to 2.5 Å across the face, and the energies include that. No barrier to those moves was calculated, so the layer may block more than this shows."]}}, "other_reactions": [{"equation": "Ru(tmm)(CO)₃ → Ru(tmm)(CO)₂* + CO*", "doubts": ["Some of these results are doubtful; see the notes after them."], "r²SCAN+rVV10": {"reaction_energy_eV": -0.42}, "notes_on_the_results": {"doubts": ["The search moved inhibitors by up to 2.7 Å across the face, and the energies include that. No barrier to those moves was calculated, so the layer may block more than this shows."]}}]}, "SiO₂": "It wasn't calculated, since this layer isn't shown to stay at any of these temperatures, by any of the methods."}, "precursor_on_a_layer_with_one_molecule_missing": {"Ru(0001)": {"cell": "1.57 nm², with 148 atoms in the slab and its layer, 2×2 k-points and a cutoff of 540 eV", "whole_molecule": {"held_by": "no bond or hydrogen bond, going by distances", "shortest_distances_Å": {"its C to an inhibitor's H": 2.53}, "height_of_its_Ru_above_the_undisturbed_layer's_highest_heavy_atom_Å": 1.3, "bader_charge_of_the_bound_molecule_e": -0.02, "binding_energy_eV": {"r²SCAN+rVV10": -0.82, "rev-vdW-DF2": -0.64, "optB88-vdW": -0.88, "spread": "0.24 eV (29%)"}, "vibrations": "estimated", "desorption": {"log10_prefactor_per_second_at_250_C": 17.6, "log10_rate_constant_per_second": {"r²SCAN+rVV10": [9.1, 10.7, 11.8], "rev-vdW-DF2": [11.2, 12.4, "at once"], "optB88-vdW": [8.3, 10.1, 11.3], "spread": [2.9, 2.3, null]}}}}, "SiO₂": "It wasn't calculated, since this layer isn't shown to stay at any of these temperatures, by any of the methods."}, "comparison": {"about": "These are calculated steps on ideal slabs, and no forecast of whether or where a film grows, even where the methods agree. A rule that we built on such steps called 22 of 50 published cases of selective deposition rightly (44%), where always saying “no selectivity” gets 25. What follows comes from the same states as the rates above. The precursor's uptake is how often an empty site gains it for at least a second. Where the bound molecule stays that long, every collision is assumed to count, less any that a calculated saddle before that state turns back. Otherwise it's the collisions times the chance of its likeliest reaction that leaves its central atom there. It has a range where a product can fall back or carry that atom off, or where the whole molecule, if it ignored its neighbours, would fill most sites but leaves within a second, as the further step that uses that state up takes a second or no time. Where r²SCAN+rVV10 has a by-product leave within that second, its calculated exit is the further step, and gives no range. By our own criterion the inhibitor stays where a lone molecule takes the layer's form within 100 s at 100 Pa, and then can't return to the gas within a second. A form that loses an H to a metal, or an acidic one to a bare metallic nitride's N or a metal's adsorbed O (whose hop to the metal is assumed), stays instead unless it's over 0.2 eV uphill in free energy, with that H adsorbed or gone as H₂ at 0.1 Pa, and always where we lack the H's energy. The layer is then taken to be complete, unless heat removes one of its molecules, or takes one over the top of a scission on a metal (other than a β hydrogen's), within a second, which may only thin it, and the precursor then has no rate. Nor has it where a form that wouldn't last crosses such a top, or loses one of two fragments other than H, sooner than it returns to the gas. Otherwise, where no form stays the surface is taken to be clean, though a few molecules may still break there, and where only another form does, whose layer wasn't calculated, the precursor has no rate. A layer is full by our own cut-off on what a further molecule gains, and a missing molecule's site is as it was before the inhibitor came. Further bonds, cross-links and reactions of a molecule's leftover ligands are left out, and only a few sorts of loss were searched. A form that has given off a by-product is assumed not to return, though on a hydroxylated oxide it might, by taking a neighbouring OH's proton.", "the_inhibitor's_fate": {"Ru(0001)": {"note": "These leave out its decomposition, which has no calculated rate.", "r²SCAN+rVV10": ["stays unless it decomposes", "stays unless it decomposes", "stays unless it decomposes"], "rev-vdW-DF2": ["stays unless it decomposes", "stays but may not fill its layer", "stays but may not fill its layer"], "optB88-vdW": ["stays unless it decomposes", "stays but may not fill its layer", "stays but may not fill its layer"]}, "SiO₂": {"r²SCAN+rVV10": ["reacts too slowly to stay", "reacts too slowly to stay", "reacts too slowly to stay"], "rev-vdW-DF2": ["reacts too slowly to stay", "reacts too slowly to stay", "reacts too slowly to stay"], "optB88-vdW": ["reacts too slowly to stay", "reacts too slowly to stay", "reacts too slowly to stay"], "HSE06-D3(BJ)": ["reacts too slowly to stay", "reacts too slowly to stay", "reacts too slowly to stay"], "ωB97M-V": ["reacts too slowly to stay", "reacts too slowly to stay", "reacts too slowly to stay"]}}, "log10_of_the_precursor's_uptake_on_Ru(0001)_over_that_on_SiO₂": {"without the inhibitor": {"r²SCAN+rVV10": [7.6, 8.0, "7.0 to 9.6"], "rev-vdW-DF2": [8.5, "7.9 to 9.6", "7.5 to 11.0"], "optB88-vdW": [4.5, "4.7 to 6.4", "4.8 to 8.3"], "spread": [4.0, 3.3, 2.7]}}, "at_250_C": {"the inhibitor": "By r²SCAN+rVV10, on Ru(0001) the inhibitor stays unless it decomposes, and on SiO₂ it reacts too slowly to stay. On Ru(0001) the layer's form comes from scission of its N–H bond, but a lone molecule mostly reacts by scission of one of its C–H bonds, from which no way to that form was calculated. On Ru(0001) no rate is given for the layer's loss by heat or H₂. The film's own surface is like Ru(0001), so in this model further doses of the inhibitor would fare on the film as they do there.", "without the inhibitor": "By r²SCAN+rVV10, on Ru(0001) the precursor binds by 4.2 eV and stays, and is assumed to be taken up at every collision, which is an upper limit, as any barrier on its way in is left out. On Ru(0001) its bound state already has a bond far longer than in the gas, and so is partly reacted. On SiO₂ the precursor is taken up by reacting (O–H* + Ru(tmm)(CO)₃ → O–Ru(CO)₃(tmm·H)*), at about 10^-4 s⁻¹. Its calculated uptake is at least tenfold faster on Ru(0001) by all 3 methods."}}}